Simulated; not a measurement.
{"formula": "TiNb2Sn", "space_group": "P4_2/mmc", "property": "magnetic moments under pressure", "method": {"name": "r²SCAN, from cells of slightly less and more volume with the shape and atoms relaxed, at 0 K", "program": "dft", "known_error": "In our tests of r²SCAN on three strongly magnetic metals, the net moment's fall with pressure was within 12% of the measured one in two of them, but three times too small in YFe₂, and in 29 crystals whose d ln m/d ln V was 1 or more, another meta-GGA found no magnetic order in half, and typically differed by a factor of two in the rest."}, "notes": ["The values leave out spin–orbit coupling.", "The remaining notes are on the crystal's structure and ground state.", "r²SCAN can give a metal moments that are too large, or that the real one lacks, and can choose the wrong order."], "caution": "Some of these results are doubtful; see the notes after them.", "structure": {"cell": {"a": 5.265, "c": 5.332}, "sites": [["Ti", "2e", 0, 0, 0.25], ["Nb", "4k", 0.2496, 0.5, 0.5], ["Sn", "2c", 0, 0.5, 0]], "relaxed_in": "r²SCAN", "starting_structure": "a calculated one from the Open Quantum Materials Database"}, "values": {"log_moment_slope_with_log_volume": 2.12, "hydrostatic_bulk_modulus_GPa": 149}, "ground_state": {"method": "r²SCAN", "program": "dft", "energy_above_hull_meV_per_atom": 44, "magnetic_order": "ferromagnetic"}, "notes_on_the_results": {"notes": ["With 2% less and more volume (steps of 0.02 in ln V), and the shape and atoms relaxed, in the same magnetic order, the pressure changes by +3.09 and −2.86 GPa, which is a bulk modulus of 149 GPa. Each 1% of volume changes a by 0.34% and c by 0.32%.", "The integral of the spin density's size, which is 0.33 μB per atom, changes by −4.44% when squeezed and by +4.04% when stretched, so d ln m/d ln V is 2.12. The net moment changes by −0.054 and +0.048 μB per formula unit.", "Its elastic constants didn't settle whether the structure is mechanically stable, and these results are for it with its symmetry kept.", "The remaining notes are on the crystal's structure and ground state.", "Another structure of this formula, one from OQMD in space group Ama2, lies 6 meV per atom below the crystal."]}, "run_times": {"this_property": ["r²SCAN relaxation in a fixed cell, 5 runs (8 atoms, 588 k-points, spin-polarised, 3 steps): 9 to 22 s each on 16 vCPUs, summing to 81 s."]}}